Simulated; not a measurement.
{"material": "amorphous SiO₂/largely crystalline HfO₂ with an oxide layer of 50% Gd and 50% Sc, at 3.6×10¹⁴ cations/cm²", "family": "thinner and thicker dipole layers between amorphous silica and largely crystalline hafnia", "design": {"dopant": "Gd", "codopant": "Sc", "share": 50, "cations": 4}, "added_cations_1e14_per_cm2": {"Gd": 1.81, "Sc": 1.81}, "method": "Learned potentials made this structure. NEP89 quenched the two films, and PET-MAD relaxed them, and then, with every mass set to 25 u, melted the middle of the stack at 5000 K, held it at 3200 K for 4.5 ps, cooled it to 1400 K in 9 ps and then to 100 K, and relaxed it. r²SCAN in VASP at 420 eV (PAW, Γ point, dipole correction) then relaxed it for up to 12 steps, towards 0.12 eV/Å. Atoms tagged 0 stayed where the potentials put them, and those tagged 2 moved as one body. A threshold shift is the vacuum step of a blank, which is the same stack with a layer of HfO₂, less this stack's. The learned potential is poor for open 4f shells, so it melted Y in place of Gd, and only the DFT relaxation tells the two apart. There Gd is trivalent, with its 4f electrons held in the core, so their levels are left out of the gap. Our DFT code has no PAW file of Eu, Gd or Yb with 4f in the core, so VASP calculated these cells. The undoped ones are our DFT code's. The blank's layer has as many cations as this one. What HSE06 adds to the blank is taken from a blank with eight. No cell was tested for whether bonds still join the silica to the hafnia.", "check_against_measurements": "At this dose the method failed its check. With La, Al and Y, mean shifts from the blank were 0.165 V off, where predicting no shift gives 0.166, though the three came out in the measured order. From the stack with no layer, which wasn't the check's zero, they were 0.05 V off. The measured values were interpolated or scaled from other doses, and the other elements and quantities are unchecked at this one. Measured with Gd alone, in other stacks: about −0.35 V from a cap of unknown dose, though +0.11 V without the gate's silicon overlayer (Caraveo-Frescas et al., Applied Physics Letters, 2012). Measured with Sc alone, in other stacks: −0.05 V for a whole film of its oxide, with fixed charge taken out (Adachi et al., ECS Transactions 11(4), 157, 2007).", "limits": "There is no silicon channel, gate metal or fixed charge, and the layer was put at the interface by hand. The potentials have no explicit long-range electrostatics. PET-MAD's energies favour large dipoles more than r²SCAN's do, so it probably exaggerates differences between layers. The slab's free faces can set its gap. The melt's height is fixed by an assumed volume for each oxide, which the added thickness mostly repeats.", "note": "This is one small glass. Its step scatters from glass to glass by 0.6 to 1.2 V, depending on the layer, so only the mean of many is a prediction. A state's shares are of its weight inside VASP's PAW spheres, and another division would give other shares.", "zero_of_the_shifts": "The blank only adds HfO₂ to HfO₂, which should shift nothing, yet its vacuum step lies 0.21 ± 0.05 V from that of the stack with no layer, for an unknown cause. So the zero of these shifts is unsure by about that much, and those from the blank were mostly more negative than the measured ones. This layer's mean shift is negative from the blank and positive from the stack with no layer, so the calculation doesn't show which way it moves a threshold.", "threshold_shift_of_all_cells_V": {"mean": -0.132, "standard_error": 0.083, "cells": 128, "mean_from_the_stack_with_no_layer": 0.081}, "r2SCAN": {"vacuum_step_hafnia_less_silica_eV": -0.482, "slab_gap_eV": 3.943, "highest_filled_state_shares": {"O": 0.9, "Si": 0.0, "Hf": 0.05, "Gd": 0.0, "Sc": 0.05}, "lowest_empty_state_shares": {"O": 0.16, "Si": 0.0, "Hf": 0.59, "Gd": 0.0, "Sc": 0.25}, "threshold_shift_V": -1.305, "largest_force_left_eV_per_angstrom": 0.135, "dopants": {"Gd": {"effective_coordination_number": 5.23, "oxygen_bond_angstrom": 2.333, "share_of_its_oxygens_on_Si": 0.6, "share_of_its_oxygens_on_Hf": 0.7}, "Sc": {"effective_coordination_number": 3.42, "oxygen_bond_angstrom": 2.023, "share_of_its_oxygens_on_Si": 0.14, "share_of_its_oxygens_on_Hf": 0.86}}, "Si_O_Si_bridges": 41, "oxygens_on_one_Si": 14, "O_O_bonds": 0}, "structure_from_the_learned_potentials": {"cell_angstrom": [10.5, 10.5, 28.0], "elements": "O O O O O Si Si O Si Si Si Si O O O O O O Si O O O Si O Si Si O Si Si O O O O O O Si O O O O Si O O O O Si Si Si O O O Si Si Si O O O O O O O Si O O O Si O O Si Si O O Hf O O O Hf Hf O O O O Hf O O Hf O O Hf O Hf O O O Hf O O O O O Hf Hf O O O O O O O Hf O O O O O O O Hf Hf Hf Hf O O O O O Hf O O Hf Hf O O Hf Hf O O Hf Hf O Hf Hf O O O O Gd Sc O Sc O O O Gd", "tags": "0001110111010010110000111011001110100011000101001010110000100111100011111221121121211121112222111222211222222112111211222111222222121121121112211111111111", "positions_angstrom": [[0.65, 7.372, 8.711], [7.923, 1.244, 8.94], [8.606, 9.774, 5.926], [2.303, 4.006, 13.471], [2.865, 0.24, 11.049], [7.852, 6.739, 10.112], [7.054, 9.508, 6.369], [5.555, 3.5, 12.432], [8.051, 2.814, 9.24], [5.335, 3.528, 10.831], [3.577, 5.791, 7.302], [5.222, 7.355, 11.662], [9.646, 9.429, 8.234], [1.666, 3.479, 5.374], [9.064, 7.782, 10.191], [0.365, 2.667, 7.473], [0.237, 4.501, 11.719], [4.088, 7.314, 10.482], [6.63, 6.561, 7.105], [2.725, 1.775, 6.996], [2.504, 6.864, 6.702], [7.392, 6.573, 8.549], [9.817, 1.602, 12.692], [0.313, 1.188, 11.433], [9.836, 6.906, 14.173], [6.426, 0.661, 8.677], [5.443, 0.305, 9.913], [9.256, 4.122, 11.326], [10.016, 9.482, 6.666], [9.395, 3.806, 5.602], [9.383, 3.159, 10.041], [8.292, 5.366, 10.906], [5.171, 8.739, 12.5], [0.58, 0.2, 6.483], [8.786, 3.006, 12.474], [1.262, 1.297, 7.486], [8.175, 3.65, 7.915], [7.003, 2.709, 5.675], [6.724, 3.148, 10.109], [4.841, 4.939, 10.277], [0.353, 3.848, 6.326], [1.536, 0.612, 8.914], [5.041, 6.431, 7.393], [5.013, 0.951, 12.371], [3.737, 4.37, 6.556], [3.841, 7.335, 15.875], [5.783, 1.675, 5.985], [3.136, 2.977, 5.991], [9.243, 7.883, 13.034], [4.432, 2.27, 5.258], [0.218, 2.003, 13.945], [7.929, 3.869, 6.328], [3.472, 5.821, 10.216], [1.316, 0.278, 10.501], [6.676, 9.743, 7.942], [6.801, 7.912, 6.2], [5.627, 1.62, 7.619], [6.175, 0.134, 5.543], [5.201, 6.13, 12.668], [0.434, 5.36, 6.943], [0.163, 8.031, 6.249], [10.258, 8.504, 9.42], [0.644, 9.305, 10.505], [4.145, 2.49, 10.428], [3.628, 6.204, 14.754], [0.928, 6.899, 7.156], [2.892, 5.455, 8.733], [7.207, 5.324, 6.218], [4.333, 0.956, 10.916], [1.414, 5.101, 12.63], [2.482, 5.588, 11.475], [0.72, 6.171, 13.606], [9.101, 5.295, 18.606], [1.557, 0.175, 20.729], [10.302, 8.28, 22.74], [6.882, 6.474, 19.204], [4.347, 10.078, 13.767], [3.304, 1.592, 21.213], [0.542, 9.384, 17.819], [5.779, 9.158, 17.974], [6.806, 0.222, 22.684], [3.962, 3.0, 15.139], [10.302, 6.84, 21.216], [5.131, 6.769, 16.73], [8.623, 3.497, 18.104], [6.49, 9.861, 16.31], [5.053, 7.955, 20.926], [2.974, 9.53, 18.668], [1.461, 0.617, 18.377], [4.955, 0.969, 16.873], [5.054, 9.428, 22.314], [8.565, 5.426, 20.73], [3.304, 0.222, 22.686], [8.551, 7.952, 20.928], [5.353, 3.043, 16.639], [3.164, 1.589, 19.12], [8.635, 5.811, 14.502], [6.8, 8.281, 22.742], [5.053, 2.706, 20.922], [6.805, 5.471, 22.685], [5.054, 4.178, 22.313], [1.792, 7.89, 18.458], [7.192, 1.998, 16.152], [10.307, 5.471, 22.69], [3.304, 5.473, 22.687], [3.305, 8.282, 22.74], [8.565, 0.175, 20.73], [1.556, 5.425, 20.73], [10.306, 0.22, 22.687], [2.02, 2.162, 14.844], [1.596, 1.645, 16.678], [8.554, 2.703, 20.927], [8.332, 10.142, 17.053], [8.489, 6.478, 17.126], [6.201, 0.113, 14.381], [1.553, 7.953, 20.929], [10.202, 7.792, 15.48], [4.372, 4.662, 13.805], [3.302, 6.842, 21.215], [6.801, 6.842, 21.216], [1.554, 9.428, 22.315], [4.313, 8.806, 15.326], [6.094, 4.312, 14.884], [4.063, 4.024, 17.998], [5.059, 0.179, 20.729], [10.306, 3.031, 22.737], [8.554, 9.426, 22.315], [6.802, 3.032, 22.739], [1.557, 2.703, 20.926], [1.556, 4.177, 22.314], [8.324, 1.595, 18.006], [3.306, 3.031, 22.739], [6.644, 1.412, 19.02], [5.202, 5.735, 18.517], [6.803, 1.593, 21.214], [10.381, 7.07, 18.999], [6.452, 4.669, 17.306], [8.557, 4.177, 22.314], [4.725, 0.138, 18.68], [10.225, 1.409, 19.0], [7.096, 6.058, 15.765], [10.305, 1.59, 21.213], [5.055, 5.428, 20.728], [3.211, 6.449, 19.11], [8.561, 0.604, 13.0], [2.474, 7.435, 16.707], [6.922, 2.193, 13.794], [9.425, 8.352, 17.129], [6.736, 7.499, 11.027], [2.188, 4.321, 18.979], [7.12, 8.161, 15.263], [0.526, 4.638, 18.252], [2.682, 0.535, 14.085], [7.567, 9.039, 13.131]]}, "structure_after_r2SCAN": {"cell_angstrom": [10.5, 10.5, 28.0], "elements": "O O O O O Si Si O Si Si Si Si O O O O O O Si O O O Si O Si Si O Si Si O O O O O O Si O O O O Si O O O O Si Si Si O O O Si Si Si O O O O O O O Si O O O Si O O Si Si O O Hf O O O Hf Hf O O O O Hf O O Hf O O Hf O Hf O O O Hf O O O O O Hf Hf O O O O O O O Hf O O O O O O O Hf Hf Hf Hf O O O O O Hf O O Hf Hf O O Hf Hf O O Hf Hf O Hf Hf O O O O Gd Sc O Sc O O O Gd", "tags": "0001110111010010110000111011001110100011000101001010110000100111100011111221121121211121112222111222211222222112111211222111222222121121121112211111111111", "positions_angstrom": [[0.65, 7.372, 8.711], [7.923, 1.244, 8.94], [8.606, 9.774, 5.926], [2.452, 4.078, 13.456], [2.924, 0.255, 11.023], [7.885, 6.748, 10.103], [7.054, 9.508, 6.369], [5.631, 3.598, 12.426], [8.084, 2.815, 9.249], [5.386, 3.577, 10.833], [3.577, 5.791, 7.302], [5.245, 7.442, 11.619], [9.646, 9.429, 8.234], [1.666, 3.479, 5.374], [9.07, 7.821, 10.187], [0.365, 2.667, 7.473], [0.368, 4.523, 11.674], [4.147, 7.365, 10.402], [6.63, 6.561, 7.105], [2.725, 1.775, 6.996], [2.504, 6.864, 6.702], [7.392, 6.573, 8.549], [9.978, 1.674, 12.731], [0.43, 1.244, 11.45], [10.022, 7.028, 14.131], [6.426, 0.661, 8.677], [5.465, 0.317, 9.917], [9.378, 4.155, 11.296], [10.016, 9.482, 6.666], [9.395, 3.806, 5.602], [9.436, 3.158, 10.025], [8.39, 5.385, 10.872], [5.201, 8.83, 12.446], [0.58, 0.2, 6.483], [8.941, 3.073, 12.484], [1.262, 1.297, 7.486], [8.175, 3.65, 7.915], [7.003, 2.709, 5.675], [6.777, 3.162, 10.13], [4.908, 4.971, 10.213], [0.353, 3.848, 6.326], [1.536, 0.612, 8.914], [5.041, 6.431, 7.393], [5.095, 1.023, 12.355], [3.737, 4.37, 6.556], [4.04, 7.444, 15.883], [5.783, 1.675, 5.985], [3.136, 2.977, 5.991], [9.422, 7.979, 12.972], [4.432, 2.27, 5.258], [0.39, 2.091, 13.969], [7.929, 3.869, 6.328], [3.542, 5.857, 10.183], [1.373, 0.296, 10.506], [6.676, 9.743, 7.942], [6.801, 7.912, 6.2], [5.627, 1.62, 7.619], [6.175, 0.134, 5.543], [5.185, 6.209, 12.606], [0.434, 5.36, 6.943], [0.163, 8.031, 6.249], [10.28, 8.522, 9.427], [0.664, 9.337, 10.5], [4.194, 2.534, 10.435], [3.79, 6.274, 14.809], [0.928, 6.899, 7.156], [2.892, 5.455, 8.733], [7.207, 5.324, 6.218], [4.377, 0.997, 10.925], [1.535, 5.144, 12.6], [2.569, 5.649, 11.442], [0.863, 6.235, 13.558], [9.327, 5.509, 18.563], [1.858, 0.371, 20.668], [10.602, 8.476, 22.678], [7.185, 6.631, 19.141], [4.499, 10.17, 13.779], [3.605, 1.788, 21.151], [0.838, 9.562, 17.797], [6.063, 9.334, 17.93], [7.106, 0.418, 22.623], [4.177, 3.086, 15.132], [10.603, 7.036, 21.154], [5.361, 6.912, 16.716], [8.918, 3.695, 18.037], [6.76, 10.032, 16.275], [5.353, 8.151, 20.864], [3.268, 9.703, 18.622], [1.75, 0.78, 18.359], [5.26, 1.123, 16.843], [5.354, 9.624, 22.253], [8.865, 5.622, 20.669], [3.604, 0.418, 22.624], [8.851, 8.148, 20.867], [5.594, 3.22, 16.627], [3.464, 1.759, 19.07], [8.818, 5.942, 14.483], [7.1, 8.477, 22.681], [5.354, 2.902, 20.861], [7.106, 5.667, 22.623], [5.354, 4.373, 22.252], [2.062, 8.074, 18.468], [7.446, 2.2, 16.089], [10.607, 5.667, 22.628], [3.604, 5.669, 22.626], [3.605, 8.478, 22.679], [8.865, 0.371, 20.669], [1.856, 5.621, 20.669], [10.606, 0.416, 22.626], [2.221, 2.283, 14.826], [1.858, 1.815, 16.669], [8.854, 2.899, 20.866], [8.599, 10.336, 16.986], [8.742, 6.68, 17.068], [6.349, 0.224, 14.357], [1.854, 8.149, 20.868], [10.436, 7.948, 15.395], [4.515, 4.763, 13.831], [3.603, 7.038, 21.153], [7.102, 7.038, 21.154], [1.854, 9.623, 22.254], [4.492, 8.898, 15.301], [6.25, 4.493, 14.88], [4.331, 4.209, 17.958], [5.359, 0.375, 20.668], [10.606, 3.226, 22.676], [8.855, 9.622, 22.253], [7.102, 3.228, 22.677], [1.857, 2.899, 20.864], [1.857, 4.372, 22.253], [8.625, 1.803, 17.948], [3.606, 3.227, 22.678], [6.953, 1.63, 18.961], [5.477, 5.894, 18.502], [7.103, 1.789, 21.153], [10.642, 7.259, 18.965], [6.721, 4.83, 17.285], [8.858, 4.373, 22.253], [5.006, 0.302, 18.64], [10.523, 1.597, 18.955], [7.319, 6.223, 15.768], [10.606, 1.786, 21.152], [5.355, 5.624, 20.667], [3.531, 6.669, 19.074], [8.721, 0.677, 13.02], [2.681, 7.575, 16.722], [7.07, 2.319, 13.807], [9.722, 8.548, 17.08], [6.777, 7.512, 11.017], [2.426, 4.472, 18.936], [7.319, 8.308, 15.205], [0.776, 4.853, 18.207], [2.855, 0.645, 14.098], [7.709, 9.118, 13.045]]}, "run_times": ["melt and quench of 2 cells with the learned potential PET-MAD, 64 runs (154 atoms): 2,725 to 5,747 s each on 4 vCPUs (AMD EPYC, Intel Xeon).", "r²SCAN relaxation in VASP, 128 runs (154 atoms): 889 to 4,118 s each on 16 vCPUs (AMD EPYC, Intel Xeon).", "HSE06 single point in VASP, 4 runs (154 atoms): 1,072 to 1,148 s each on 16 vCPUs (AMD EPYC, Intel Xeon)."]}